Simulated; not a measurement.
{"series": "Capture at the levels of Sn_Ga–v_As in zinc-blende GaAs", "what_changes": "the charge", "about": "These values are gathered from the members' own records, and the series may have further members that aren't given here. A pair of members is compared in the methods that have both. The methods disagree on it if two put it in opposite orders, each by more than any stated margin, and it's otherwise too close to tell if one is within that margin. Signs are counted likewise. A percentage is null where the mean size is within the margin. Agreement between methods doesn't show that they're right.", "quantities": [{"quantity": "the level above the valence band, in eV", "methods_and_checks": ["DFT, in supercells of 120 to 224 sites, with the screened hybrid HSE06, r²SCAN with 1/ε∞ of exact exchange (DD-r²SCAN), the middle-range hybrid HISS and plain r²SCAN. Each has its own band edges and its own curves, along the line between the two charges' minima. A small v is a vacancy. HSE06's levels passed their lab check, missing 55 measured ones, mostly in Si, Ge and GaN, by 0.13 eV on average (10% of the gap), while HISS's and r²SCAN's failed it. HSE06's differences within a host missed by 0.14 eV, nearly their own mean size, its only three in oxides were about 0.4 eV too shallow, and no gate oxide or silicon nitride was checked."], "members": [{"member": "(+2/+1)", "note": "+1 is never the stable charge. Its own record has further notes.", "HSE06": 0.72, "DD-r²SCAN": 0.67, "HISS": 0.96, "r²SCAN": 0.44}, {"member": "(+1/0)", "note": "+1 is never the stable charge. Its own record has further notes."}, {"member": "(0/-1)", "note": "Its own record has further notes."}]}, {"quantity": "the mean of the two charges' relaxation energies, in eV", "methods_and_checks": ["DFT, in supercells of 120 to 224 sites, with the screened hybrid HSE06, r²SCAN with 1/ε∞ of exact exchange (DD-r²SCAN), the middle-range hybrid HISS and plain r²SCAN. Each has its own band edges and its own curves, along the line between the two charges' minima. A small v is a vacancy. These missed their lab check: 20 in HSE06, mostly in GaN, were too large by 0.17 eV on average (53% of their mean), as an offset and not a factor, though changes within a host were good to 28%."], "members": [{"member": "(+2/+1)", "note": "+1 is never the stable charge. Its own record has further notes."}, {"member": "(+1/0)", "note": "+1 is never the stable charge. Its own record has further notes."}, {"member": "(0/-1)", "note": "Its own record has further notes."}]}, {"quantity": "the classical barrier to capturing an electron, in eV, where the level is in the gap and the curves give one under 2.5", "methods_and_checks": ["DFT, in supercells of 120 to 224 sites, with the screened hybrid HSE06, r²SCAN with 1/ε∞ of exact exchange (DD-r²SCAN), the middle-range hybrid HISS and plain r²SCAN. Each has its own band edges and its own curves, along the line between the two charges' minima. A small v is a vacancy. These missed their lab check: half of 16 in HSE06 were 0.12 to 2.3 eV where the measured activation energy is under 0.09, so a high one doesn't show that the real capture is slow."], "members": [{"member": "(+2/+1)", "note": "+1 is never the stable charge. Its own record has further notes. HSE06's, DD-r²SCAN's and r²SCAN's rest on an extended curve.", "HSE06": 0.01, "DD-r²SCAN": 0.02, "r²SCAN": 0.0}, {"member": "(+1/0)", "note": "+1 is never the stable charge. Its own record has further notes. HSE06's is 0.1 to 0.2, by where the extension begins."}, {"member": "(0/-1)", "note": "Its own record has further notes.", "HSE06": 0.02, "DD-r²SCAN": 0.02, "HISS": 0.01, "r²SCAN": 0.04}], "agreement": {"margin": 0.03, "all methods": {"on_each_member's_sign": {"agree": 0, "disagree": 0}, "on_each_pair's_order": {"agree": 0, "disagree": 0}}, "DD-r²SCAN against HSE06": {"on_each_member's_sign": {"agree": 0, "disagree": 0}, "on_each_pair's_order": {"agree": 0, "disagree": 0}, "mean_difference": 0.005, "mean_absolute_difference_as_percent_of_the_mean_size": null, "mean_absolute_difference_in_changes_between_members_as_percent_of_their_mean_size": null}, "r²SCAN against HSE06": {"on_each_member's_sign": {"agree": 0, "disagree": 0}, "on_each_pair's_order": {"agree": 0, "disagree": 0}, "mean_difference": 0.005, "mean_absolute_difference_as_percent_of_the_mean_size": null, "mean_absolute_difference_in_changes_between_members_as_percent_of_their_mean_size": null}}}, {"quantity": "the classical barrier to capturing a hole, in eV, where the level is in the gap and the curves give one under 2.5", "methods_and_checks": ["DFT, in supercells of 120 to 224 sites, with the screened hybrid HSE06, r²SCAN with 1/ε∞ of exact exchange (DD-r²SCAN), the middle-range hybrid HISS and plain r²SCAN. Each has its own band edges and its own curves, along the line between the two charges' minima. A small v is a vacancy. These missed their lab check: half of 16 in HSE06 were 0.12 to 2.3 eV where the measured activation energy is under 0.09, so a high one doesn't show that the real capture is slow."], "members": [{"member": "(+2/+1)", "note": "+1 is never the stable charge. Its own record has further notes.", "r²SCAN": 0.02}, {"member": "(+1/0)", "note": "+1 is never the stable charge. Its own record has further notes. HSE06's rests on an extended curve.", "HSE06": 0.0}, {"member": "(0/-1)", "note": "Its own record has further notes. HSE06's is not found, as the level stops moving."}]}]}